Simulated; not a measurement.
{"material": "AlN with Mg on 8.33% of the cation sites and Ti on 8.33% of the cation sites, as a (0001) film at +3% biaxial strain", "series": ["AlN with 4 Mg on cation sites and 4 Ti on cation sites, in a cell of 48 formula units, as a film: the strain changes", "AlN with 4 X on cation sites and 4 Ti on cation sites, in a cell of 48 formula units, as a film at +3% strain: the element X changes", "AlN with 4 Mg on cation sites and 4 X on cation sites, in a cell of 48 formula units, as a film at +3% strain: the element X changes", "AlN with n Mg on cation sites and n Ti on cation sites, in a cell of 48 formula units, as a film at +3% strain: the number n changes"], "method": "Plane-wave PAW DFT in our DFT code, with static nuclei, in a neutral periodic cell of 48 formula units, Al40Mg4Ti4N48. Structures were searched with the learned potential PET-MAD, which also proposed the steps, and relaxed on r²SCAN+rVV10's forces at the k-point (¼, ¼, ¼). Values in r²SCAN, PBEsol and LDA are each relaxed again in that functional, on its own lattice, and HSE06's are single points on the r²SCAN+rVV10 structures. Energies, gaps and charges are taken on four k-points that include Γ, after a search for lower electronic states, which also tries spin in the main method, and in the others if the gap is narrow. A gap is between the last filled and the first empty level there, a defect's included. The smooth cutoff is centred at 570 eV, or 510 eV in HSE06. The film is a bulk cell with no surfaces, whose plane is held at this strain from the same composition's stress-free wurtzite phase (positive is tensile). Its height is free. The cations are in one fixed quasi-random arrangement. Coordinations are Hoppe's effective ones, with their weighted bond lengths. The dopants' and vacancies' sites aren't searched again in the reversed state, so it can differ in energy. Uniform reversal is a climbing elastic band on which the columns of atoms along c are held in step. The atoms are otherwise free. A barrier is its top over the starting state. That top wasn't tested for a second unstable direction, so a lower way may lie beside it. The polarisation is half the charge that a reversal moves along c, by Berry phases. Those phases, and the images' and the reversed state's energies, are at (¼, ¼, ¼). The steepest slope is the field along c at which the band's own path would run downhill throughout. Nothing is relaxed in a field, so it only estimates the intrinsic coercive field. Real films switch by nuclei and moving walls, at lower fields. The free path holds no atoms, and its barrier depends on the cell's size. It was searched with PET-MAD, on which its way between the saddles rests. The other methods have only the saddle that is highest in the main one.", "known_errors": ["The checks against measurements give mean differences, for r²SCAN+rVV10 unless another method is named. Our marks were set beforehand. A value's is in brackets, and changes between compositions or stresses have to be within 50% of their size, with 80% going the right way.", "The polarisation, against the remanent one of AlScN, AlBN, AlYN, AlGdN, GaScN and ZnMgO films: 7% off on 15 values (mark 10%); the changes are 37% off; 6 of 6 go the right way. This met our marks.", "The steepest slope of a uniform reversal's energy against its polarisation, in stress-free cells, against alloy films' coercive fields: 4.0 times as large on 9 values (mark 50%). This missed our marks. In clamped AlScN it's 6 times. Films switch by nuclei and moving walls.", "That slope's relative changes, against those of coercive fields: the changes are 39% off; 12 of 14 go the right way. This met our marks.", "Barriers have no measured values. Other dopants weren't checked, nor the effects of vacancies.", "VASP's r²SCAN+rVV10 differs by 1% on 6 barriers (of 228 meV per formula unit on average).", "In undoped crystals, on 24 barriers (of 409 meV per formula unit on average), the differences from the RPA are 3% for r²SCAN+rVV10, 4% for r²SCAN, 8% for PBEsol, 4% for LDA and 2% for HSE06.", "The free path is searched twice, the second time harder, and the lower sound one is kept. ", "Our DFT code warns that the Berry phases' mesh is coarse, but 2×2×4 k-points changed 7 polarisations by 0.2% at most.", "Another quasi-random arrangement of the dopants changed 12 uniform barriers by 4% on average, and 19 meV per formula unit at most."], "starting_state": {"r²SCAN+rVV10": {"a_A": 3.241, "c_A": 4.853, "c_over_a": 1.497, "mean_u": 0.3963, "least_and_most_buckling_of_a_column_A": [0.35, 0.56], "volume_per_cation_site_A3": 22.08, "by_element": {"Al": {"coordination": 4.0, "bond_A": 1.916, "bader_charge_e": 2.5}, "Mg": {"coordination": 4.0, "bond_A": 2.08, "bader_charge_e": 1.7}, "Ti": {"coordination": 3.9, "bond_A": 1.948, "bader_charge_e": 2.06}, "N": {"coordination": 3.9, "bond_A": 1.927, "bader_charge_e": -2.39}}, "mean_stress_in_the_plane_GPa": 11.1}, "gap_eV": {"r²SCAN+rVV10": 2.09, "HSE06": 3.03}}, "uniform_reversal": {"by the layered hexagonal structure": {"motion": "Each buckled layer flattens, and buckles the other way.", "barrier_meV_per_formula_unit": {"r²SCAN+rVV10": 121.9, "r²SCAN": 131.1, "PBEsol": 94.9, "LDA": 88.4, "HSE06": 122.3}, "polarisation_uC_per_cm2": {"r²SCAN+rVV10": 112.7, "r²SCAN": 113.2, "PBEsol": 110.3, "LDA": 111.2}, "steepest_slope_as_a_field_there_and_back_MV_per_cm": {"r²SCAN+rVV10": [15.4, 14.5], "r²SCAN": [16.3, 15.4], "PBEsol": [12.5, 11.6], "LDA": [12.3, 11.4]}, "reversed_state's_energy_meV_per_formula_unit": {"r²SCAN+rVV10": 5.1, "r²SCAN": 5.2, "PBEsol": 4.8, "LDA": 4.7}, "r²SCAN+rVV10": {"anions'_mean_travel_against_the_cations_A": 1.004, "effective_charge_of_an_anion_over_that_travel_e": -3.09, "images": {"charge_switched_uC_per_cm2": [0.0, 8.5, 19.4, 33.5, 52.8, 79.1, 113.1, 148.8, 173.1, 191.4, 205.7, 216.7, 225.5], "energy_meV_per_formula_unit": [0.0, 8.3, 29.7, 59.1, 91.0, 114.7, 121.7, 112.8, 90.2, 61.3, 33.3, 12.9, 5.1], "largest_force_left_eV_per_A": 0.04}}, "top": {"r²SCAN+rVV10": {"a_A": 3.241, "c_A": 4.266, "c_over_a": 1.316, "mean_u": 0.5002, "least_and_most_buckling_of_a_column_A": [0.0, 0.02], "volume_per_cation_site_A3": 19.41, "by_element": {"Al": {"coordination": 4.2, "bond_A": 1.906, "bader_charge_e": 2.53}, "Mg": {"coordination": 4.6, "bond_A": 2.029, "bader_charge_e": 1.7}, "Ti": {"coordination": 4.5, "bond_A": 1.946, "bader_charge_e": 2.06}, "N": {"coordination": 4.3, "bond_A": 1.917, "bader_charge_e": -2.42}}, "mean_stress_in_the_plane_GPa": -12.4}, "gap_eV": {"r²SCAN+rVV10": 1.39, "HSE06": 2.3}}}}, "lowest_free_path_found": {"search": "PET-MAD relaxed 10 paths, towards 1 reversed state. The one that was kept, by its r²SCAN+rVV10 top, began as the route by the layered hexagonal structure, taken by single columns. It has 17 high summits in PET-MAD, of which r²SCAN+rVV10 refined 1.", "barrier_meV_per_formula_unit": {"r²SCAN+rVV10": 66.7, "r²SCAN": 64.9, "PBEsol": 63.0, "LDA": 64.7, "HSE06": 64.7}, "r²SCAN+rVV10": {"barrier_eV_per_cell": 3.2, "barrier_over_the_lowest_uniform_one": 0.55, "columns_at_the_top": {"under a fifth of the way": 7, "on their way": 1, "over four fifths of the way": 16}}, "top": {"r²SCAN+rVV10": {"a_A": 3.241, "c_A": 4.866, "c_over_a": 1.501, "mean_u": 0.5387, "least_and_most_buckling_of_a_column_A": [-0.57, 0.54], "volume_per_cation_site_A3": 22.14, "by_element": {"Al": {"coordination": 3.9, "bond_A": 1.909, "bader_charge_e": 2.5}, "Mg": {"coordination": 3.9, "bond_A": 2.07, "bader_charge_e": 1.7}, "Ti": {"coordination": 4.0, "bond_A": 1.946, "bader_charge_e": 2.06}, "N": {"coordination": 3.9, "bond_A": 1.921, "bader_charge_e": -2.39}}, "mean_stress_in_the_plane_GPa": 9.0}, "gap_eV": {"r²SCAN+rVV10": 1.89, "HSE06": 2.82}}}, "changes": {"from": "AlN with Mg on 8.33% of the cation sites and Ti on 8.33% of the cation sites, as a (0001) film at 0% biaxial strain", "the barrier to uniform reversal by the layered hexagonal structure, in meV per formula unit": {"r²SCAN+rVV10": -197.0, "r²SCAN": -194.6, "PBEsol": -188.2, "LDA": -195.7, "HSE06": -194.0, "methods_agree_on_the_sign": "yes"}, "the barrier on the lowest free path found, in meV per formula unit": {"r²SCAN+rVV10": -13.2, "r²SCAN": -11.5, "PBEsol": -14.2, "LDA": -15.7, "HSE06": -11.5, "methods_agree_on_the_sign": "yes"}, "the polarisation that reverses by the layered hexagonal structure, in μC/cm²": {"r²SCAN+rVV10": -16.3, "r²SCAN": -15.7, "PBEsol": -17.4, "LDA": -18.4, "methods_agree_on_the_sign": "yes"}}, "r²SCAN+rVV10_structure_at_the_top_by_the_layered_hexagonal_structure": {"cell_A": [[9.724, 0.0, 0.0], [0.0, 11.229, 0.0], [0.0, 0.0, 8.532]], "fractional_positions": {"Al": "0.0019 0.9993 0.9750; 0.1671 0.2470 0.9746; 0.0010 0.1650 0.2234; 0.1660 0.4130 0.2195; 0.9972 0.9994 0.4728; 0.1643 0.2478 0.4732; 0.9997 0.1656 0.7244; 0.1621 0.4115 0.7284; 0.0015 0.5007 0.9695; 0.1654 0.7537 0.9617; 0.0016 0.6676 0.2239; 0.1667 0.9202 0.2291; 0.9984 0.5007 0.4785; 0.1630 0.7522 0.4858; 0.9992 0.6665 0.7243; 0.1649 0.9207 0.7187; 0.3317 0.9998 0.9745; 0.4983 0.2492 0.9684; 0.3335 0.1667 0.2293; 0.4973 0.4121 0.2203; 0.5019 0.2475 0.4795; 0.3325 0.1644 0.7187; 0.3323 0.4989 0.9625; 0.4998 0.7519 0.9581; 0.4998 0.9224 0.2238; 0.5039 0.7531 0.4898; 0.5017 0.9216 0.7242; 0.8338 0.2498 0.9668; 0.6643 0.1655 0.2183; 0.6694 0.9996 0.4733; 0.8322 0.2476 0.4811; 0.6668 0.1639 0.7297; 0.8357 0.4162 0.7245; 0.6654 0.4995 0.9606; 0.8370 0.7501 0.9685; 0.8339 0.9200 0.2182; 0.6680 0.5001 0.4879; 0.8357 0.7528 0.4798; 0.6716 0.6689 0.7242; 0.8343 0.9185 0.7297", "Mg": "0.3339 0.0001 0.4735; 0.5024 0.4121 0.7283; 0.3324 0.6701 0.7261; 0.6667 0.9997 0.9746", "Ti": "0.3307 0.6675 0.2207; 0.3322 0.4974 0.4879; 0.8341 0.4143 0.2237; 0.6676 0.6685 0.2239", "N": "0.9997 0.0016 0.2238; 0.1646 0.2496 0.2234; 0.9978 0.1666 0.4730; 0.1596 0.4147 0.4714; 0.9989 0.0025 0.7244; 0.1637 0.2484 0.7249; 0.9987 0.1672 0.9752; 0.1655 0.4158 0.9760; 0.0029 0.5008 0.2243; 0.1645 0.7516 0.2240; 0.9992 0.6647 0.4712; 0.1562 0.9128 0.4716; 0.0000 0.4996 0.7243; 0.1558 0.7555 0.7244; 0.0014 0.6648 0.9772; 0.1652 0.9167 0.9767; 0.3320 0.0018 0.2180; 0.4996 0.2490 0.2251; 0.3318 0.1775 0.4737; 0.5044 0.4171 0.4665; 0.3317 0.9993 0.7309; 0.5007 0.2391 0.7234; 0.3321 0.1681 0.9748; 0.4988 0.4188 0.9816; 0.3303 0.4971 0.2257; 0.5008 0.7526 0.2248; 0.3342 0.6692 0.4696; 0.5094 0.9124 0.4716; 0.3229 0.4944 0.7199; 0.5115 0.7538 0.7240; 0.3328 0.6656 0.9784; 0.4913 0.9115 0.9767; 0.6686 0.0009 0.2300; 0.8345 0.2487 0.2245; 0.6690 0.1676 0.4718; 0.8335 0.4162 0.4738; 0.6702 0.0004 0.7176; 0.8343 0.2515 0.7240; 0.6680 0.1774 0.9762; 0.8346 0.4182 0.9751; 0.6637 0.4981 0.2247; 0.8364 0.7509 0.2249; 0.6694 0.6655 0.4728; 0.8350 0.9152 0.4729; 0.6773 0.5049 0.7247; 0.8357 0.7500 0.7237; 0.6681 0.6663 0.9760; 0.8437 0.9108 0.9752"}}, "run_times": ["one route's r²SCAN+rVV10 relaxations and elastic bands in our DFT code, with starts and steps from PET-MAD (96 atoms): 482 s on 8 vCPUs (AMD EPYC 9755).", "a search for paths with PET-MAD, and its r²SCAN+rVV10 saddles in our DFT code, 2 runs (96 atoms): 2,806 to 6,212 s each on 16 vCPUs (AMD EPYC 9755).", "r²SCAN+rVV10 single points in our DFT code, with a search for lower electronic states and Bader charges (96 atoms): 348 s on 8 vCPUs (AMD EPYC 9755).", "the phases, bands and saddle relaxed again in r²SCAN, in our DFT code, with steps from PET-MAD (96 atoms): 358 s on 8 vCPUs (AMD EPYC 9755).", "r²SCAN single points in our DFT code, with a search for lower electronic states (96 atoms): 203 s on 8 vCPUs (AMD EPYC 9755).", "the phases, bands and saddle relaxed again in PBEsol, in our DFT code, with steps from PET-MAD (96 atoms): 380 s on 8 vCPUs (AMD EPYC 9755).", "PBEsol single points in our DFT code, with a search for lower electronic states (96 atoms): 47 s on 8 vCPUs (AMD EPYC 9755).", "the phases, bands and saddle relaxed again in LDA, in our DFT code, with steps from PET-MAD (96 atoms): 234 s on 8 vCPUs (AMD EPYC 9755).", "LDA single points in our DFT code, with a search for lower electronic states (96 atoms): 50 s on 8 vCPUs (AMD EPYC 9755).", "HSE06 single points in our DFT code, with a search for lower electronic states (96 atoms): 26 s on one H100.", "r²SCAN+rVV10 single points in our DFT code, with a search for lower electronic states and Berry phases (96 atoms): 426 s on 8 vCPUs (AMD EPYC 9755).", "r²SCAN single points in our DFT code, with a search for lower electronic states and Berry phases (96 atoms): 453 s on 8 vCPUs (AMD EPYC 9755).", "PBEsol single points in our DFT code, with a search for lower electronic states and Berry phases (96 atoms): 88 s on 8 vCPUs (AMD EPYC 9755).", "LDA single points in our DFT code, with a search for lower electronic states and Berry phases (96 atoms): 102 s on 8 vCPUs (AMD EPYC 9755)."]}